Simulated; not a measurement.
{"formula": "SrPd2P2", "space_group": "I4/mmm", "property": "phonon-limited electrical resistivity", "method": {"name": "Harmonic phonons and their coupling to the electrons by linear response in r²SCAN, without spin–orbit coupling, and then the Boltzmann equation, whose result our own script scales to the converged plasma energy", "program": "dft", "known_error": "In our tests it gave 0.35 to 1.6 times the measured resistivities of 37 compounds, and typically 0.85 times."}, "notes": ["The mesh of phonons stands for a supercell 12 Å wide. The electrons' smearing of 0.4 eV, with which the phonons were calculated, can hide a weak charge-density wave. For the sums over the Fermi surface, the phonons and their coupling were interpolated onto a much denser mesh.", "The resistivity that is given without an axis is the inverse of the conductivity's mean over directions, the mean free path is a mean too, and the plasma energy a root mean square.", "In our tests on 20 superconductors, λ in r²SCAN was typically 1.5 times the value inferred from experiment."], "caution": "Some of these results are doubtful; see the notes after them.", "structure": {"cell": {"a": 4.25, "c": 9.768}, "sites": [["Sr", "2a", 0, 0, 0], ["Pd", "4d", 0, 0.5, 0.25], ["P", "4e", 0, 0, 0.3862]], "relaxed_in": "r²SCAN", "starting_structure": "a measured one from the Crystallography Open Database"}, "values": {"resistivity_300K_microohm_cm": 24, "resistivity_by_axis_300K_microohm_cm": {"a": 36, "c": 14}, "resistivity_rise_300K_percent_per_K": 0.36, "resistivity_77K_microohm_cm": 4.5, "resistivity_of_8nm_wire_along_best_of_three_axes_300K_microohm_cm": 23, "current_weighted_mean_free_path_300K_nm": 6.5, "drude_lifetime_300K_fs": 8.4, "electronic_thermal_conductivity_by_wiedemann_franz_300K_W_per_m_K": 31, "plasma_energy_eV": 5.0, "plasma_energy_by_axis_eV": {"a": 4.4, "c": 5.9}, "root_mean_square_fermi_speed_1e6_m_per_s": 0.68, "states_of_both_spins_at_fermi_level_per_eV_per_atom": 0.36, "electron_phonon_coupling_lambda": 0.53, "transport_electron_phonon_coupling": 0.54, "phonon_energy_below_which_half_of_the_transport_coupling_lies_meV": 9.8, "phonon_energy_below_which_half_of_the_resistivity_at_77K_lies_meV": 9.1}, "measured": ["Measured: electron–phonon coupling constant 0.42 (single crystal, by McMillan's formula)."], "ground_state": {"method": "r²SCAN", "program": "dft", "energy_above_hull_meV_per_atom": 6, "magnetic_order": "none"}, "notes_on_the_results": {"notes": ["In μΩ cm, the resistivity is 1207 times the transport coupling, λ_tr, over the square of the plasma energy in eV, times 0.97 for how fully 300 K excites the phonons, and times 0.92 for the rest: the current favours the states that scatter least, and the bands change within kT of the Fermi level. The rise with temperature and the value at 77 K are by Ziman's formula, which at 77 K lay 10 to 80% above the full Boltzmann equation in our tests.", "The wire is a square one along c, the best of three directions at right angles, whose walls scatter every electron diffusely. Wires in other directions may differ: in our two tests on cubic metals, they gave up to 7% more in NiAl, and about twice as much in ReO₃.", "The mean free path isn't scaled to the converged plasma energy, and its convergence with the mesh for the Fermi surface wasn't checked. With an eighth of the points on the mesh for the Fermi surface, the resistivity comes out within 1%, and the wire's differs by under 1%. The full mesh's density of states is within 3% of the converged one. The phonons' own mesh wasn't refined. At q = (0.5, 0, 0.5) in the reciprocal axes of the cell that is given, where a distortion would double the primitive cell, the phonons are merely interpolated, so an instability there could be missed.", "The remaining notes are on the crystal's structure and ground state.", "Learned potentials relaxed some other structures of this formula and put them higher, and DFT didn't calculate them, so one may still be lower."]}, "run_times": {"this_property": ["r²SCAN single point, 2 runs (5 atoms): 4 s (128 k-points) and 9 s (972 k-points) on 4 vCPUs.", "r²SCAN relaxation (5 atoms, 432 k-points, 2 steps): 10 s on 4 vCPUs (Intel Xeon).", "r²SCAN DFPT electron–phonon coupling with its ground state, Boltzmann resistivity and Eliashberg equations (5 atoms, 432 k-points, 16-point q-mesh, 8,192-point fine k- and q-mesh): 38 min on 16 vCPUs (AMD EPYC).", "Together these used 10 vCPU-hours."]}}